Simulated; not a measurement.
{"formula": "LaTaO4", "space_group": "Cmc2_1", "property": "effective masses", "method": {"name": "r²SCAN without spin–orbit coupling or phonons, as the bare bands' conductivity masses, averaged over each edge's carriers at 300 K", "program": "The DFT code and BoltzTraP2 26.3.1"}, "notes": ["A carrier's mass is the harmonic mean over directions.", "The distance to the next band is the least at one k-point, among the states within 0.1 eV of the edge.", "Spin–orbit coupling on its heavy atoms can change the masses markedly.", "Coordinates of k are in the reciprocal axes of the conventional cell.", "The remaining notes are on the crystal's structure and ground state.", "In a wide-gap oxide of Ti, V, Nb, Ta, Mo or W, the gap in r²SCAN is typically 0 to 15% below the measured edge of absorption, by our tests."], "caution": "Some of these results are doubtful; see the notes after them.", "structure": {"cell": {"a": 3.952, "b": 14.714, "c": 5.648}, "sites": [["La", "4a", 0, 0.1712, 0], ["Ta", "4a", 0, 0.4149, 0.047], ["O", "4a", 0, 0.0865, 0.5798], ["O", "4a", 0, 0.301, 0.2534], ["O", "4a", 0, 0.3368, 0.78], ["O", "4a", 0, 0.4693, 0.3898]], "relaxed_in": "r²SCAN", "starting_structure": "a measured one from the Crystallography Open Database"}, "values": {"electron_mass_mₑ": 1.6, "electron_masses_by_direction_mₑ": {"along a": 1.0, "along b": 2.3, "along c": 2.4}, "electron_density_of_states_mass_mₑ": 1.8, "effective_density_of_conduction_states_at_300_K_per_cm3": 5.8e+19, "conduction_bottom_at": "Γ", "distance_to_the_next_conduction_band_eV": 0.0, "hole_mass_mₑ": 3.5, "hole_masses_by_direction_mₑ": {"along a": 1.4, "along c": 9.4, "along b": 20}, "hole_density_of_states_mass_mₑ": 11, "effective_density_of_valence_states_at_300_K_per_cm3": 8.8e+20, "valence_top_at": "near k = (0.44, 0, 0)", "distance_to_the_next_valence_band_eV": 0.0}, "ground_state": {"method": "r²SCAN", "program": "dft", "energy_above_hull_meV_per_atom": 0, "magnetic_order": "none"}, "notes_on_the_results": {"notes": ["HSE06 puts the valence top near k = (0.51, 0.4, 0.31), so the holes' masses may differ from these."], "on_the_method": {"known_error": "We have no test on bands as narrow as its holes', whose masses depend strongly on the functional, and whose real carriers often hop as small polarons, while in our tests the electrons' masses of 12 semiconductors were 8% off HSE06's."}}, "run_times": {"this_property": ["r²SCAN single point with band energies (12 atoms, 48 k-points, bands at 80 k-points): 15 s on 4 vCPUs (AMD EPYC).", "r²SCAN single point with band energies, 4 runs (12 atoms, 48 k-points): from 15 s (bands at 320 k-points) to 29 s (bands at 257 k-points) on 16 vCPUs, summing to 99 s.", "BoltzTraP2, band interpolation and Boltzmann transport (12 atoms, 6 bands, 579 irreducible k-points): 8 s on 4 vCPUs (AMD EPYC).", "Together these used 28 vCPU-minutes."]}}